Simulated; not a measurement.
{"formula": "Rh5CuIn6", "space_group": "P2/m", "property": "optical response and colour of a metal", "method": {"name": "r²SCAN", "program": "dft", "known_error": "In our tests on 21 metals, its reflectance near 633 nm missed the measured one by 4 percentage points in the median, but by 19 to 28 in copper, TiN and AuAl₂, and in an earlier test by 38 in VN."}, "notes": ["The spectrum is that of independent particles, without local fields or spin–orbit coupling. The free electrons' damping isn't calculated, but taken as 0.1 eV. The transitions between bands are smeared by 0.1 eV, and their lifetimes, which would smooth peaks and dips, are left out.", "A reflectance is a flat surface's at normal incidence, and the colour is that of its mirror reflection in daylight. They and ε are means over polarisations. The film is free-standing and has that mean ε, and the sunlight is AM1.5G. The sphere is far smaller than the wavelength, and a value for a range is a mean over photon energy.", "The lowest plasmon is taken as the first energy at which ε₁ rises through zero with an ε₂ under 2, or under 5 if that zero is sharp. The strongest peak of energy loss can lie far higher. Over 8 eV ε₁ often grazes zero, so the plasmon can be many eV wide, and another zero could have counted. Its energy hasn't been tested against measurement."], "values": {"unscreened_plasma_energy_of_free_electrons_eV": 4.73, "least_unscreened_plasma_energy_over_polarisations_eV": 3.83, "polarisation_of_plasmon_and_onset": "in the direction in which the crystal conducts best", "lowest_plasmon_eV": 12.23, "interband_onset_eV": null, "reflectance_percent": {"450 nm": 40, "550 nm": 46, "633 nm": 51, "650 nm": 51}, "permittivity_at_633_nm": {"ε1": -1.7, "ε2": 13}, "interband_ε2": {"0.5 eV": 61, "0.75 eV": 37, "1 eV": 19, "1.25 eV": 15, "1.5 eV": 14, "2 eV": 13, "3 eV": 9.3, "5 eV": 10}, "plasmonic_quality_−ε1/ε2_at_633_nm": 0.13, "colour_CIELAB": {"L*": 74, "a*": 2, "b*": 7, "C*": 7}, "sunlight_absorbed_by_an_opaque_piece_percent": 43, "daylight_through_a_10_nm_film_percent": 37, "width_of_hyperbolic_range_eV": 0.0, "absorption_of_a_small_sphere_in_water_um2_per_um3": {"400 to 700 nm": 21, "700 to 1350 nm": 7.3}, "mean_interband_ε2_from_800_to_2500_nm": 26}, "structure": {"cell": {"a": 4.619, "b": 6.203, "c": 7.103, "beta": 103.34}, "sites": [["Rh", "1a", 0, 0, 0], ["Rh", "2m", 0.3241, 0, 0.6702], ["Rh", "2n", 0.3122, 0.5, 0.6729], ["Cu", "1b", 0, 0.5, 0], ["In", "2j", 0.5, 0.2494, 0], ["In", "4o", 0.1808, 0.2494, 0.3365]], "relaxed_in": "r²SCAN", "starting_structure": "a calculated one from the Alexandria database"}, "ground_state": {"method": "r²SCAN", "program": "dft", "energy_above_hull_meV_per_atom": 58, "magnetic_order": "none"}, "notes_on_the_results": {"notes": ["The free electrons' plasma energy is 4.73 eV (5.6 at 26° from a, 4.5 at 13° from c and 3.8 along b). The plasmon is given for light polarised in the direction in which the crystal conducts best. That polarisation's ε₁ first rises through zero at 2.83 eV, but with an ε₂ of 8.7 that is too damped to count as a plasmon. The lowest zero that is sharp, or has little loss, is the plasmon at 12.23 eV.", "Up to 8 eV, the mean ε₂ of the transitions between bands has a local peak of 11 at 4.9 eV. For light polarised in the direction in which the crystal conducts best, the ε₂ of the transitions between bands is already over 1 at 0.3 eV, the lowest energy that is looked at, so no onset is given. A clear window, in which it stays under 1 just above the plasmon, is looked for only where the plasmon lies under 5 eV.", "At 633 nm, by axis, ε is −5.7 + 11i at 47° from a, −0.44 + 13i at 34° from c and 1.1 + 15i along b. Depending on the polarisation, the reflectance runs from 47 to 57%, a contrast of 10 points.", "Between 0.5 and 5 eV, a small sphere of it in water absorbs with its most prominent peak at 3.80 eV, where its cross-section for each volume is 35 μm² per μm³ and ε is 1.1 + 8.2i for the polarisation that absorbs most. The sphere's plasmon needs ε₁ near −3.5 and a small ε₂.", "From 1.42 eV to 2.83 eV, ε₁ is negative for one polarisation and positive for another, and that is the widest of several such stretches. But to count as hyperbolic it has to be larger in size than ε₂ in both, and no such range is 0.05 eV wide. Within that stretch it comes nearest at 2.50 eV, where ε is −1.3 + 9.5i at 34° from a and 1.5 + 10i at 21° from c."]}, "run_times": {"this_property": ["r²SCAN single point with independent-particle optics (12 atoms, 300 k-points, 75-point k-mesh for the optics, 178 bands, k·p interpolation between the k-points): 96 s on 16 vCPUs (Intel Xeon)."]}}